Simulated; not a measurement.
{"formula": "Mn5Fe5Si6", "space_group": "Amm2", "property": "orbital make-up of the electronic states", "method": {"name": "r²SCAN, with Löwdin's projections of the states", "program": "our DFT code", "known_error": "In our tests on 61 crystals, our DFT code and VASP agreed within 0.05 eV on a centre and 1 point on a share nine times in ten, but another choice of orbitals often changes a share by 10 to 60% of itself, and typically moves a centre by 0.1 eV, or by 0.3 for an early metal's d and 0.7 for a metal's p."}, "notes": ["Our DFT code projects the states on free atoms' orbitals, made orthogonal by Löwdin's method, and our own script averages over energy, so counts and shares are approximate.", "A shell's centre is the mean energy of the middle 80% of its filled states, over all its element's atoms, and its marks are the means around their 10% and 90% points. Its count includes its share of the bonds, so a formally empty shell has one too.", "Energies are from the Fermi level, and states are counted down to −12 eV, or −17 for Si 3p. A shell may have gaps between its marks, so its centre is a mean and needn't be a level. Weight in a distant band can pull a mark far out, and the centre too.", "Densities of states are of both spins, and are converged to about 5%, except beside narrow peaks and in dips. Those at the Fermi level are averaged over about 0.1 eV, so beside a steep edge they take in its tail.", "The rest of the states lies in shells that aren't named, such as most elements' outer s, or in no orbital, as between the atoms. Most metals' empty p shells aren't projected on, so their neighbours' counts and shares take in part of that weight.", "The remaining notes are on the crystal's structure and ground state.", "r²SCAN puts the magnetic metals Cr, Fe and Co too low in energy beside many of their compounds, so one that has been made can seem unstable, most of all where that element is among its competing phases.", "r²SCAN can give a metal moments that are too large, or that the real one lacks, and can choose the wrong order."], "caution": "The crystal's structure or ground state is in some doubt; see the notes after the results.", "values": {"filled_shells": {"Mn 3d": {"electrons_per_atom": 5.8, "centre_eV": -2.7, "lower_mark_eV": -4.8, "upper_mark_eV": -1.0}, "Fe 3d": {"electrons_per_atom": 7.0, "centre_eV": -2.73, "lower_mark_eV": -5.2, "upper_mark_eV": -0.9}, "Si 3p": {"electrons_per_atom": 3.1, "centre_eV": -4.73, "lower_mark_eV": -8.3, "upper_mark_eV": -1.9}}, "states_at_the_fermi_level_per_eV_per_atom": 0.55, "mean_states_per_eV_per_atom_in_ranges_from_the_fermi_level": {"−1.5 to 0 eV": 0.6, "−0.3 to 0 eV": 0.54, "0 to 0.3 eV": 0.49, "0 to 1.5 eV": 0.63}, "shares_at_the_fermi_level_percent": {"Fe 3d": 47, "Mn 3d": 34, "Si 3p": 11, "the rest": 8}, "states_at_the_fermi_level_per_eV_per_atom_of_its_element": {"Mn 3d": 0.59, "Fe 3d": 0.83, "Si 3p": 0.16}}, "structure": {"cell": {"a": 4.691, "b": 11.799, "c": 6.949}, "sites": [["Mn", "2a", 0, 0, 0], ["Mn", "4d", 0, 0.1163, 0.362], ["Mn", "4e", 0.5, 0.1173, 0.1283], ["Fe", "2b", 0.5, 0, 0.4961], ["Fe", "8f", 0.2496, 0.1692, 0.748], ["Si", "2a", 0, 0, 0.6486], ["Si", "2b", 0.5, 0, 0.8394], ["Si", "4d", 0, 0.2015, 0.0441], ["Si", "4e", 0.5, 0.197, 0.4493]], "relaxed_in": "r²SCAN", "starting_structure": "a calculated one from the Materials Project"}, "ground_state": {"method": "r²SCAN", "program": "our DFT code", "energy_above_hull_meV_per_atom": 10, "magnetic_order": "ferromagnetic"}, "notes_on_the_results": {"notes": ["Within 1.5 eV of the Fermi level the density of states, per eV and atom and averaged over about 0.1 eV, is highest (1.03) at the lower end of that range. Within 1.5 eV of the Fermi level it is lowest (0.43) at −0.35 eV.", "The remaining notes are on the crystal's structure and ground state.", "Learned potentials relaxed some other structures of this formula and put them higher, and DFT didn't calculate them, so one may still be lower."]}, "run_times": {"this_property": ["Our DFT code, r²SCAN single point with density of states (16 atoms, 288 k-points, 1,694-point k-mesh for the density of states, spin-polarised): 2.9 min on 16 vCPUs (AMD EPYC)."]}}